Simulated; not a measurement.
{"material": "amorphous SiO₂/largely crystalline HfO₂ with an oxide layer of 50% Ge and 50% Y", "family": "dipole layers between amorphous silica and largely crystalline hafnia", "design": {"dopant": "Y", "codopant": "Ge", "share": 50}, "added_cations_1e14_per_cm2": {"Ge": 3.63, "Y": 3.63}, "method": "Learned potentials made this structure. NEP89 quenched the two films, and PET-MAD relaxed them, and then, with every mass set to 25 u, melted the middle of the stack at 5000 K, held it at 3200 K for 4.5 ps, cooled it to 1400 K in 9 ps and then to 100 K, and relaxed it. r²SCAN at 500 eV (PAW, Γ point, dipole correction) then relaxed it for up to 12 steps, towards 0.12 eV/Å. Atoms tagged 0 stayed where the potentials put them, and those tagged 2 moved as one body. The undoped stacks' and crystalline oxides' values were calculated beforehand in the DFT code, with the same PAW files. A threshold shift is the vacuum step of a blank, which is the same stack with a layer of HfO₂, less this stack's.", "check_against_measurements": "This method missed its check: for six elements, differences between mean shifts were 0.32 V off, where 0.25 was allowed and predicting no change gives 0.44. That supports a large change's direction, and not its size. The other quantities are unchecked. No measured shift was compared for Ge. Measured with Y alone, in other stacks: −0.14 V for 0.1 nm of its oxide, and −0.22 V for 0.7 nm (Zheng et al., IEEE Transactions on Electron Devices, 2022).", "limits": "There is no silicon channel, gate metal or fixed charge, and the layer was put at the interface by hand. The potentials have no explicit long-range electrostatics. PET-MAD's energies favour large dipoles more than r²SCAN's do, so it probably exaggerates differences between layers. The slab's free faces can set its gap. The melt's height is fixed by an assumed volume for each oxide, which the added thickness mostly repeats.", "note": "This is one small glass. Its step scatters from glass to glass by 0.6 to 1.2 V, depending on the layer, so only the mean of many is a prediction. A state's shares are as the DFT code divides it among the atoms, and another division would give other shares.", "zero_of_the_shifts": "The blank only adds HfO₂ to HfO₂, which should shift nothing, yet its vacuum step lies 0.26 ± 0.05 V from that of the stack with no layer, for an unknown cause. So the zero of these shifts is unsure by about that much, and those from the blank were mostly more negative than the measured ones. This layer's mean shift is negative from the blank and positive from the stack with no layer, so the calculation doesn't show which way it moves a threshold.", "threshold_shift_of_all_cells_V": {"mean": -0.162, "standard_error": 0.073, "cells": 127, "mean_from_the_stack_with_no_layer": 0.098}, "r2SCAN": {"vacuum_step_hafnia_less_silica_eV": -0.188, "slab_gap_eV": 3.572, "highest_filled_state_shares": {"O": 0.95, "Si": 0.0, "Hf": 0.05, "Ge": 0.0, "Y": 0.0}, "lowest_empty_state_shares": {"O": 0.6, "Si": 0.04, "Hf": 0.14, "Ge": 0.18, "Y": 0.05}, "threshold_shift_V": -1.089, "largest_force_left_eV_per_angstrom": 0.076, "dopants": {"Ge": {"effective_coordination_number": 3.92, "oxygen_bond_angstrom": 1.752, "share_of_its_oxygens_on_Si": 0.15, "share_of_its_oxygens_on_Hf": 0.54}, "Y": {"effective_coordination_number": 5.14, "oxygen_bond_angstrom": 2.246, "share_of_its_oxygens_on_Si": 0.55, "share_of_its_oxygens_on_Hf": 0.5}}, "Si_O_Si_bridges": 42, "oxygens_on_one_Si": 13, "O_O_bonds": 0}, "structure_from_the_learned_potentials": {"cell_angstrom": [10.5, 10.5, 29.0], "elements": "O O O O O O Si O Si Si Si O O O O O Si Si Si O O O O O O Si Si Si O O O Si O O O O Si O O O O Si O O O O Si Si O O Si Si O O Si O O O O O Si Si Si Si O O O Si O O O Si O O Hf O O Hf Hf Hf O O O Hf O O O O Hf O O O Hf O O Hf O O O O Hf O Hf O O Hf O O O O O O Hf Hf Hf O Hf Hf O O O Hf Hf O Hf O O O Hf O Hf O O O O O O O O Hf Hf O O Hf Ge Y Y O O O O Y Ge Ge O O Ge O O O Y O O O O O", "tags": "0100011001001011101011011001110111101000011011110111000011000001101010102222111211211221221221212221112212222111221111111222111212112121212222111111111111111111111111", "positions_angstrom": [[2.609, 7.785, 8.129], [5.872, 4.374, 12.404], [5.663, 5.964, 8.346], [4.306, 8.141, 6.181], [8.296, 1.01, 6.018], [6.505, 7.673, 12.061], [9.404, 9.821, 11.873], [8.242, 5.737, 7.341], [5.286, 4.387, 8.28], [9.594, 4.684, 11.622], [10.488, 8.053, 6.295], [6.395, 3.799, 7.271], [1.242, 9.752, 9.346], [2.153, 3.563, 5.561], [5.262, 3.884, 9.799], [9.662, 0.23, 10.578], [1.764, 5.802, 10.972], [8.825, 5.439, 5.855], [1.29, 8.163, 8.959], [3.838, 4.085, 7.618], [4.402, 0.905, 9.948], [1.349, 7.228, 10.273], [0.274, 1.742, 5.851], [6.73, 2.216, 11.01], [5.391, 0.264, 12.286], [6.728, 1.001, 6.348], [0.624, 3.317, 6.095], [7.678, 1.649, 14.83], [7.709, 7.017, 9.635], [7.949, 10.405, 12.453], [6.477, 1.127, 7.976], [5.645, 0.282, 9.079], [0.558, 3.19, 15.101], [6.764, 10.308, 10.165], [3.065, 5.772, 11.875], [6.797, 8.0, 7.365], [0.646, 3.563, 9.275], [1.538, 8.068, 5.777], [9.853, 0.628, 8.045], [2.889, 5.972, 6.106], [6.051, 10.086, 5.924], [3.743, 4.347, 16.728], [9.792, 4.022, 10.132], [4.785, 4.361, 5.201], [2.045, 8.149, 13.389], [1.768, 4.577, 9.878], [4.052, 0.954, 11.538], [0.226, 0.526, 9.39], [9.567, 6.902, 5.557], [8.318, 5.744, 11.817], [6.833, 0.688, 11.547], [7.786, 7.204, 11.236], [9.976, 4.324, 5.525], [4.895, 9.647, 8.246], [7.15, 6.618, 8.158], [6.222, 2.207, 5.364], [2.95, 4.844, 15.368], [9.071, 8.208, 11.639], [7.487, 4.775, 5.092], [0.604, 3.731, 7.649], [3.409, 4.463, 6.084], [5.507, 8.925, 6.927], [6.265, 3.812, 5.65], [5.508, 3.287, 11.254], [2.745, 0.205, 12.036], [0.049, 7.833, 7.947], [10.278, 5.797, 14.86], [2.859, 7.511, 6.546], [0.428, 5.579, 11.953], [9.984, 9.557, 5.946], [6.766, 0.66, 15.729], [9.77, 0.587, 6.438], [8.891, 3.527, 21.894], [1.898, 8.778, 21.901], [7.141, 10.192, 22.379], [3.641, 1.132, 23.908], [0.215, 4.833, 20.15], [0.752, 4.86, 16.199], [1.929, 3.87, 19.723], [5.393, 2.279, 23.482], [4.693, 3.067, 16.453], [9.893, 3.944, 17.614], [3.646, 8.823, 23.859], [7.448, 4.132, 13.737], [1.648, 0.623, 14.609], [1.894, 6.056, 22.091], [7.144, 6.383, 23.904], [9.182, 7.314, 19.664], [7.142, 4.942, 22.378], [1.893, 3.528, 21.897], [7.34, 5.1, 20.208], [5.396, 3.525, 21.895], [3.642, 10.191, 22.383], [5.295, 7.305, 19.46], [8.892, 8.776, 21.898], [6.304, 6.798, 16.363], [0.144, 6.382, 23.906], [5.391, 0.804, 22.094], [7.143, 1.133, 23.904], [6.407, 5.441, 14.825], [0.724, 8.25, 17.278], [3.68, 4.854, 20.181], [8.892, 2.28, 23.479], [3.644, 3.574, 23.853], [3.874, 10.312, 20.22], [1.895, 7.527, 23.484], [1.893, 0.806, 22.093], [0.142, 1.134, 23.906], [3.645, 6.381, 23.904], [3.105, 2.14, 19.779], [4.74, 5.516, 17.33], [8.237, 1.689, 18.081], [0.143, 10.193, 22.382], [3.643, 4.942, 22.378], [8.794, 9.183, 19.741], [6.998, 2.13, 13.466], [4.977, 1.731, 20.097], [5.549, 5.394, 19.353], [5.799, 3.22, 18.978], [0.195, 6.344, 17.631], [9.149, 0.945, 14.75], [5.394, 7.528, 23.48], [1.893, 2.279, 23.482], [0.142, 8.824, 23.857], [5.542, 9.172, 19.044], [10.244, 8.662, 15.584], [9.785, 9.423, 18.037], [8.893, 0.803, 22.091], [1.864, 0.319, 19.621], [5.391, 8.776, 21.895], [6.332, 2.223, 17.308], [6.989, 10.114, 20.279], [5.394, 6.054, 22.089], [7.375, 5.848, 17.726], [7.14, 8.825, 23.854], [0.106, 9.794, 12.897], [7.143, 3.576, 23.856], [0.175, 1.131, 16.9], [0.14, 3.575, 23.853], [0.143, 4.943, 22.379], [8.894, 7.528, 23.482], [8.894, 6.055, 22.092], [0.103, 10.143, 20.311], [9.052, 5.538, 19.021], [2.146, 9.871, 13.492], [4.203, 5.484, 13.631], [5.936, 8.95, 13.7], [9.177, 3.679, 12.788], [2.28, 7.595, 16.153], [4.174, 2.546, 11.869], [0.937, 1.981, 9.616], [0.022, 7.536, 13.707], [9.892, 2.233, 18.039], [0.311, 1.517, 15.204], [7.666, 3.095, 15.607], [7.283, 8.848, 18.11], [3.708, 8.41, 15.73], [4.72, 7.316, 14.699], [3.804, 9.733, 14.528], [4.936, 8.5, 16.987], [8.443, 9.68, 16.408], [2.027, 9.572, 18.176], [5.429, 0.774, 18.348], [0.679, 2.121, 19.261], [2.408, 4.168, 17.705], [7.289, 8.188, 15.226]]}, "structure_after_r2SCAN": {"cell_angstrom": [10.5, 10.5, 29.0], "elements": "O O O O O O Si O Si Si Si O O O O O Si Si Si O O O O O O Si Si Si O O O Si O O O O Si O O O O Si O O O O Si Si O O Si Si O O Si O O O O O Si Si Si Si O O O Si O O O Si O O Hf O O Hf Hf Hf O O O Hf O O O O Hf O O O Hf O O Hf O O O O Hf O Hf O O Hf O O O O O O Hf Hf Hf O Hf Hf O O O Hf Hf O Hf O O O Hf O Hf O O O O O O O O Hf Hf O O Hf Ge Y Y O O O O Y Ge Ge O O Ge O O O Y O O O O O", "tags": "0100011001001011101011011001110111101000011011110111000011000001101010102222111211211221221221212221112212222111221111111222111212112121212222111111111111111111111111", "positions_angstrom": [[2.609, 7.785, 8.129], [5.859, 4.25, 12.41], [5.663, 5.964, 8.346], [4.306, 8.141, 6.181], [8.296, 1.01, 6.018], [6.516, 7.486, 12.097], [9.443, 9.656, 11.815], [8.242, 5.737, 7.341], [5.286, 4.387, 8.28], [9.684, 4.601, 11.583], [10.488, 8.053, 6.295], [6.395, 3.799, 7.271], [1.251, 9.746, 9.32], [2.153, 3.563, 5.561], [5.175, 3.942, 9.808], [9.675, 0.171, 10.579], [1.821, 5.773, 10.878], [8.825, 5.439, 5.855], [1.294, 8.164, 8.954], [3.838, 4.085, 7.618], [4.431, 0.869, 9.914], [1.358, 7.214, 10.25], [0.274, 1.742, 5.851], [6.657, 2.21, 10.845], [5.464, 0.24, 12.298], [6.728, 1.001, 6.348], [0.624, 3.317, 6.095], [7.931, 1.412, 14.466], [7.708, 6.936, 9.638], [7.979, 10.166, 12.412], [6.477, 1.127, 7.976], [5.705, 0.255, 9.108], [0.892, 3.037, 14.866], [6.822, 10.34, 10.212], [3.158, 5.748, 11.712], [6.797, 8.0, 7.365], [0.682, 3.519, 9.255], [1.538, 8.068, 5.777], [9.853, 0.628, 8.045], [2.889, 5.972, 6.106], [6.051, 10.086, 5.924], [4.113, 4.162, 16.502], [9.825, 3.968, 10.088], [4.785, 4.361, 5.201], [2.269, 7.939, 13.305], [1.807, 4.546, 9.802], [4.131, 0.847, 11.504], [0.224, 0.503, 9.392], [9.567, 6.902, 5.557], [8.348, 5.593, 11.787], [6.931, 0.771, 11.643], [7.792, 7.076, 11.239], [9.976, 4.324, 5.525], [4.895, 9.647, 8.246], [7.15, 6.618, 8.158], [6.222, 2.207, 5.364], [3.323, 4.694, 15.157], [9.1, 8.047, 11.547], [7.487, 4.775, 5.092], [0.604, 3.731, 7.649], [3.409, 4.463, 6.084], [5.507, 8.925, 6.927], [6.265, 3.812, 5.65], [5.439, 3.226, 11.202], [2.903, -0.081, 11.896], [0.049, 7.833, 7.947], [10.686, 5.662, 14.714], [2.859, 7.511, 6.546], [0.498, 5.529, 11.867], [9.984, 9.557, 5.946], [7.033, 0.361, 15.314], [9.77, 0.587, 6.438], [9.321, 3.164, 21.659], [2.328, 8.416, 21.666], [7.571, 9.829, 22.145], [4.071, 0.77, 23.674], [0.631, 4.485, 19.925], [1.144, 4.662, 15.995], [2.348, 3.549, 19.487], [5.823, 1.916, 23.247], [4.995, 2.829, 16.235], [10.243, 3.642, 17.382], [4.077, 8.461, 23.625], [7.555, 4.083, 13.582], [1.923, 0.539, 14.296], [2.324, 5.694, 21.857], [7.574, 6.02, 23.669], [9.613, 7.0, 19.414], [7.573, 4.579, 22.143], [2.324, 3.166, 21.662], [7.758, 4.745, 19.996], [5.826, 3.162, 21.66], [4.072, 9.828, 22.148], [5.73, 6.985, 19.204], [9.323, 8.413, 21.663], [6.733, 6.785, 16.365], [0.574, 6.02, 23.671], [5.822, 0.442, 21.859], [7.573, 0.771, 23.669], [6.902, 5.437, 14.743], [1.026, 7.974, 17.122], [4.104, 4.505, 19.949], [9.322, 1.917, 23.244], [4.074, 3.211, 23.619], [4.306, 9.985, 19.982], [2.325, 7.165, 23.249], [2.323, 0.443, 21.858], [0.572, 0.771, 23.672], [4.075, 6.018, 23.67], [3.528, 1.817, 19.522], [5.129, 5.285, 17.134], [8.574, 1.366, 17.696], [0.573, 9.83, 22.147], [4.073, 4.579, 22.143], [9.216, 8.848, 19.548], [7.296, 1.859, 13.054], [5.396, 1.444, 19.875], [5.98, 5.074, 19.127], [6.219, 2.912, 18.727], [0.527, 6.048, 17.445], [9.437, 0.831, 14.445], [5.824, 7.166, 23.245], [2.323, 1.916, 23.247], [0.572, 8.462, 23.622], [5.921, 8.88, 18.927], [10.601, 8.486, 15.457], [10.148, 9.232, 17.866], [9.323, 0.44, 21.857], [2.271, 0.017, 19.394], [5.821, 8.414, 21.66], [6.614, 1.941, 17.032], [7.43, 9.801, 20.036], [5.824, 5.691, 21.854], [7.749, 5.561, 17.576], [7.571, 8.462, 23.619], [0.191, 9.561, 12.77], [7.573, 3.213, 23.621], [0.442, 0.847, 16.567], [0.57, 3.213, 23.618], [0.573, 4.581, 22.144], [9.324, 7.166, 23.248], [9.324, 5.692, 21.857], [0.546, 9.788, 20.09], [9.452, 5.204, 18.808], [2.457, 9.646, 13.421], [4.36, 5.649, 13.434], [6.232, 8.954, 13.727], [9.352, 3.598, 12.768], [2.619, 7.28, 16.068], [4.138, 2.448, 11.835], [0.96, 1.944, 9.607], [0.187, 7.399, 13.554], [10.246, 1.928, 17.77], [0.582, 1.381, 14.914], [7.771, 2.827, 15.266], [7.628, 8.455, 17.826], [3.988, 8.232, 15.732], [5.095, 7.238, 14.718], [4.008, 9.552, 14.514], [5.228, 8.382, 16.948], [8.836, 9.587, 16.243], [2.397, 9.326, 17.91], [5.833, 0.474, 18.117], [1.069, 1.778, 18.96], [2.787, 3.939, 17.483], [7.688, 8.076, 15.087]]}, "run_times": ["melt and quench of 2 cells with the learned potential PET-MAD, 64 runs (166 atoms): 2,985 to 5,822 s each on 4 vCPUs (AMD EPYC, Intel Xeon).", "r²SCAN relaxation, 128 runs (166 atoms): 103 to 894 s each on 16 vCPUs (AMD EPYC, Intel Xeon).", "HSE06 single point, 4 runs (166 atoms): 470 to 863 s each on 16 vCPUs (AMD EPYC, Intel Xeon)."]}